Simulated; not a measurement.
{"formula": "PbIn2NpBr8", "space_group": "P2/m", "property": "relaxed structure and formation energy", "method": {"name": "r²SCAN+U (U = 1 eV on Np)", "program": "dft", "known_error": "On 18 oxides and halides of Np and Pu in our tests, each left out of the fit of its elements' energies, it missed measured formation enthalpies by 0.04 eV per atom on average, but, partly against estimated enthalpies, it put some halides 0.05 to 0.27 too low."}, "notes": ["A learned potential took the relaxation's first steps, and DFT finished it. No distortion of lower symmetry was looked for, except any that an order of spins or orbitals brings, so the crystal may be unstable against one.", "The values with spin–orbit coupling rest on a further run, with no atom moved and the spins started along c. All the others leave it out. Without spin–orbit coupling, the formation energy of a compound of Pb or Bi is probably too low.", "The hull is built from a list of measured and predicted phases of these elements, in the same method. Most of those were relaxed by a learned potential and then loosely by DFT, which in a few left the potential's cell as it was.", "The energies of the metals with a U, and of O₂, F₂ and Cl₂, each have a shift that is fitted to measured formation enthalpies.", "In our tests on halides, partly against estimated enthalpies, the method favoured trivalent Np too much, by up to 0.25 eV per atom, which bears on the energy above the hull.", "A label such as Br1 counts that element's sites, in the structure's order.", "Our list of phases has no other structure of this formula, so none was compared.", "The moments on neptunium are the spins alone, without the orbital moment, which opposes the spin and is usually as large or larger. The real moments on neptunium, and their order, may be quite different, or they may vanish.", "Neptunium has no stable isotope, so this crystal is radioactive.", "The formation energy isn't corrected for spin–orbit coupling.", "Without spin–orbit coupling, the gap in r²SCAN+U of a compound of Pb, Bi or Po can be far wider than the real one, as it is in PbTe and Bi₂Te₃.", "r²SCAN+U can choose the wrong magnetic order, or give one to a crystal that really has none."], "caution": "Some of these results are doubtful; see the notes after them.", "values": {"formation_energy_eV_per_atom": -1.174, "energy_above_hull_meV_per_atom": 120, "band_gap_eV": 0.55, "gap_is_direct": false, "least_direct_gap_eV": 0.63, "density_g_per_cm3": 4.65, "volume_Å3_per_atom": 39.05, "magnetic_order": "ferromagnetic", "kind_of_order_is_decided_in_this_method": false, "net_moment_μB_per_formula_unit": 3.0, "band_gap_with_spin_orbit_eV": 0.59, "dimensions_of_bonding": 3, "is_polar": false, "nearest_neighbours_Å": {"Np–Br": 2.72, "Pb–Br": 3.01, "In–Br": 3.05}, "neighbours": {"Pb": "6 Br (2 at 3.01 and 4 at 3.08 Å) [PbBr₆ octahedron, angles 79 to 101°]", "In": "6 Br (2 at 3.05, 2 at 3.36 and 2 at 3.41 Å)", "Np": "6 Br (2 at 2.72 and 4 at 2.82 Å) [NpBr₆ octahedron]", "Br1": "1 Pb at 3.01 Å and 2 In at 3.05 Å", "Br2": "1 Np at 2.72 Å and 2 In at 3.36 Å", "Br3": "1 Np at 2.82 Å, 1 Pb at 3.08 Å and 1 In at 3.41 Å"}, "lowest_mixture_of_other_formulas": [{"formula": "NpBr3", "space_group": "P6_3/m", "share_of_atoms": 0.333, "formation_energy_eV_per_atom": -1.975, "structure_is_from": "the Materials Project"}, {"formula": "Pb2InBr5", "space_group": "P2_1/c", "share_of_atoms": 0.333, "formation_energy_eV_per_atom": -0.999, "structure_is_by_analogy": true}, {"formula": "In2Br3", "space_group": "P2_12_12_1", "share_of_atoms": 0.278, "formation_energy_eV_per_atom": -0.886, "structure_is_from": "the Materials Project"}, {"formula": "InBr3", "space_group": "C2/m", "share_of_atoms": 0.056, "formation_energy_eV_per_atom": -1.024, "structure_is_from": "the Materials Project"}], "energy_above_that_mixture_meV_per_atom": 120}, "structure": {"cell": {"a": 7.125, "b": 8.849, "c": 7.436, "beta": 91.94}, "sites": [["Pb", "1a", 0, 0, 0], ["In", "2l", 0.5, 0.2467, 0.5], ["Np", "1b", 0, 0.5, 0], ["Br", "2m", 0.2508, 0, 0.3343], ["Br", "2n", 0.1972, 0.5, 0.3194], ["Br", "4o", 0.2334, 0.2695, 0.8706]], "relaxed_in": "r²SCAN+U (U = 1 eV on Np)", "before_relaxation": {"source": "a calculated one from the Alexandria database", "space_group": "P2/m", "cell": {"a": 7.098, "b": 8.948, "c": 7.566, "beta": 91.88}, "sites": [["Pb", "1a", 0, 0, 0], ["In", "2l", 0.5, 0.2456, 0.5], ["Np", "1b", 0, 0.5, 0], ["Br", "2m", 0.2551, 0, 0.3273], ["Br", "2n", 0.2123, 0.5, 0.3084], ["Br", "4o", 0.2275, 0.2705, 0.8641]]}}, "notes_on_the_results": {"notes": ["Through its 6 Br, Pb shares edges with 2 Np, and corners with 8 In. Through its 6 Br, In shares edges with 2 In, and corners with 4 Pb and 4 Np. Through its 6 Br, Np shares edges with 2 Pb, and corners with 8 In.", "The formation energy is relative to fcc Pb, tetragonal In, Np's fitted energy and solid Br₂.", "The magnetic order is undecided, since the lowest states are too close to rank with confidence.", "The magnetic order is in doubt, since the runs that ranked the orders may have filled the orbitals differently.", "Occupations of the f shells' natural orbitals, out of 1 for each spin, with U = 1 eV on Np: Np, majority 1.00 × 3, 0.24, 0.15 × 2, 0.00 and minority 0.11, 0.09, 0.08, 0.03, 0.02 × 2, 0.00. These 5f orbitals are found without spin–orbit coupling, which would mix them, so the real states are combinations of them.", "The electrons with a U may settle in several states, and this is the lowest that a search found in this cell.", "The band gap is indirect, from the zone-boundary point k = (0, 0.5, 0) to the zone-boundary point k = (0.5, 0, −0.5). Both edges of the gap belong to the majority spin. The least direct gap within one spin lies at the zone-boundary point k = (0, 0.5, 0). Here k is in the reciprocal axes of the conventional cell.", "Spin–orbit coupling changes the gap by at most a third, and on average narrows the direct gaps by under a third of the least one, so the bands are taken not to be inverted by it."]}, "run_times": {"relaxation_and_ground_state": ["The learned potential PET-OMat, first guess at the structure, which DFT may not use (12 atoms): 8 s on 4 vCPUs (Intel Xeon).", "r²SCAN+U single point, 8 runs (12 atoms, spin-polarised): from 36 s (16 k-points, light settings) to 2.6 min (36 k-points, light settings) on 4 vCPUs (Intel Xeon), summing to 12 min.", "r²SCAN+U single point, 9 runs (spin-polarised): from 32 s (24 atoms, 18 k-points, light settings) to 4.5 min (24 atoms, 48 k-points) on 16 vCPUs, summing to 13 min.", "r²SCAN+U search for the lowest filling of the orbitals, 2 runs (12 atoms, 8 k-points, spin-polarised, light settings): 42 s to 4.8 min each on 4 vCPUs (Intel Xeon).", "r²SCAN+U relaxation, 5 runs (spin-polarised): from 60 s (12 atoms, 90 k-points, 2 steps) to 7.3 min (12 atoms, 48 k-points, 14 steps) on 16 vCPUs, summing to 24 min.", "r²SCAN+U relaxation (24 atoms, 48 k-points, spin-polarised, 2 steps): 4.9 min on 32 vCPUs (AMD EPYC).", "r²SCAN+U single point with band energies, 3 runs (12 atoms, spin-polarised): from 37 s (36 k-points, bands at 16 k-points) to 2.2 min (90 k-points, bands at 105 k-points) on 16 vCPUs (Intel Xeon), summing to 4.4 min.", "r²SCAN+U+SOC single point with band energies, 2 runs (12 atoms, 36 k-points): 4.0 min (bands at 16 k-points) and 17 min (with a search for the band edges over many further k-points) on 16 vCPUs (Intel Xeon).", "Together these used 20 vCPU-hours."]}}